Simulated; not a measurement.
{"formula": "SrAl2As2O7", "space_group": "R32", "property": "piezoelectric response", "method": {"name": "r²SCAN, from the Berry phases and stresses of strained cells, the Born charges and the vibrations at Γ, at 0 K", "program": "dft", "known_error": "In our tests of r²SCAN on three crystals like wurtzite, d₃₃ was 2 to 20% from the measured one, and a soft crystal's coefficients, or those whose electrons' and atoms' parts largely cancel, can be much further off."}, "notes": ["The coefficients are the independent ones of one domain, in Voigt's notation, with x along a and y in the plane of a and b. e is for a held strain, and d for a free crystal. Both change sign in the inverted crystal.", "The remaining notes are on the crystal's structure and ground state.", "The gap in r²SCAN is typically 20 to 30% too narrow, by our tests."], "values": {"largest_longitudinal_e_C_per_m2": 0.32, "largest_longitudinal_d_pC_per_N": 4.4, "largest_shear_d_pC_per_N": 9.2, "size_of_hydrostatic_d_pC_per_N": 0.0, "largest_longitudinal_g_mV_m_per_N": 62.4, "largest_thickness_coupling_k2_percent": 1.0, "largest_shear_thickness_coupling_k2_percent": 3.9, "largest_clamped_film_e31f_C_per_m2": 0.47, "largest_harvesting_figure_GPa": 3.2, "e_C_per_m2": {"e11": 0.32, "e14": -0.02}, "d_pC_per_N": {"d11": 4.4, "d14": -3.6}, "elastic_constants_GPa": {"C11": 143, "C12": 67.9, "C13": 35.1, "C33": 106, "C44": 15.9, "C14": 4.7}}, "structure": {"cell": {"a": 5.2, "c": 23.623}, "sites": [["Sr", "3a", 0, 0, 0], ["Al", "6c", 0, 0, 0.4283], ["As", "6c", 0, 0, 0.2284], ["O", "3b", 0, 0, 0.5], ["O", "18f", 0.0123, 0.4052, 0.9334]], "relaxed_in": "r²SCAN", "starting_structure": "a calculated one from the Open Quantum Materials Database"}, "ground_state": {"method": "r²SCAN", "program": "dft", "energy_above_hull_meV_per_atom": 1, "magnetic_order": "none"}, "notes_on_the_results": {"notes": ["The longitudinal e is largest in size along a, at +0.32 C/m². Of that, −0.34 comes from the electrons with the atoms held, and +0.66 from the atoms' shifts.", "A plate's most nearly longitudinal thickness vibration has a coupling k² of up to 1.0%, with the plate's normal along a. Along it, the static permittivity with the cell held is 7.7, and the stiffness against stretching is 143 GPa. A shear thickness vibration's k² is up to 3.9%, with the normal along (x, y, z) = (0.00, −0.99, 0.16). Its motion is along (x, y, z) = (1.00, 0.00, 0.00), with an e of 0.31 C/m² in size and a stiffness at zero field of 35.7 GPa. The static permittivity along that normal is 7.6.", "In a film that its substrate holds in the plane, the transverse coefficient e₃₁,f, which is the charge on its faces for a stretch in the plane, is up to 0.47 C/m² in size, with the film's normal along a. With that normal, e₃₁,f is −0.47 C/m² for a stretch along (x, y, z) = (0.00, 1.00, 0.07), against −0.08 for one across that. Of the −0.47, +0.50 comes from the electrons with the atoms held, and −0.97 from the atoms' shifts. The harvesting figure e₃₁,f²/ε is up to 3.2 GPa, with the normal along a, where the film's relative permittivity is 7.7.", "In size, the largest longitudinal d is 4.4 pC/N, along a. The largest voltage coefficient g of a plate with electrodes on its faces, which is d over the free crystal's permittivity, both along its normal, is 62.4 mV m/N, along a. The largest shear coefficient of any cut is 9.2 pC/N in size, with the field along (x, y, z) = (0.00, −0.98, 0.19), and the shear in a plane that contains the field. The crystal isn't polar, so an equal pressure on all sides gives no polarisation."]}, "run_times": {"this_property": ["r²SCAN DFPT Γ-point phonons, permittivity and Born charges with their ground state (12 atoms, 49 k-points, further k-points of its own for the field's response): 20 s on 16 vCPUs (AMD EPYC).", "r²SCAN single point with Berry-phase polarisation, 5 runs (12 atoms, 5×5×5 k-mesh): 15 to 29 s each on 4 vCPUs (AMD EPYC), summing to 2.0 min.", "Together these used 13 vCPU-minutes."]}}